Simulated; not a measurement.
{"formula": "La3Ir3Sb4", "space_group": "I-43d", "property": "plasma frequency and Fermi velocity", "method": {"name": "r²SCAN", "program": "The DFT code and BoltzTraP2 26.3.1", "known_error": "In our tests on 28 metals, its plasma frequencies missed the measured ones by 13% in the median and were mostly too high, most of all in the magnets Fe and FeSn, at 1.7 and 2.6 times the measured."}, "notes": ["BoltzTraP2 interpolated the bands from 29 irreducible k-points. The sums over the Fermi surface are at 300 K, without spin–orbit coupling. The plasma frequency is Drude's, unscreened. All electrons are taken to have one mean free path λ, which isn't calculated. Correlations that make electrons heavier are left out."], "structure": {"cell": {"a": 9.978}, "sites": [["La", "12a", 0.375, 0, 0.25], ["Ir", "12b", 0.875, 0, 0.25], ["Sb", "16c", 0.0759, 0.0759, 0.0759]], "relaxed_in": "r²SCAN", "starting_structure": "a calculated one from the Alexandria database"}, "values": {"plasma_frequency_eV": 1.12, "rms_fermi_velocity_1e5_m_per_s": 1.51, "resistivity_times_mean_free_path_1e-16_ohm_m2": 66.7}, "ground_state": {"method": "r²SCAN", "program": "dft", "energy_above_hull_meV_per_atom": 113, "magnetic_order": "none"}, "notes_on_the_results": {"notes": ["On their own k-mesh, these sums have 0.52 states per eV and atom at the Fermi level."]}, "run_times": {"this_property": ["r²SCAN single point with band energies, 3 runs (20 atoms, 5×5×5 k-mesh): from 25 s (bands at 16 k-points) to 5.0 min (bands at 320 k-points) on 16 vCPUs (Intel Xeon), summing to 6.0 min.", "BoltzTraP2, band interpolation and Boltzmann transport, 2 runs (20 atoms): 3 s (11 bands, 16 irreducible k-points) and 4 s (12 bands, 29 irreducible k-points) on 4 vCPUs (AMD EPYC).", "Together these used 96 vCPU-minutes."]}}